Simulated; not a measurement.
{"formula": "Sc3Rh3GeAs2", "space_group": "P-62m", "property": "electric field gradients and quadrupole couplings", "method": {"name": "r²SCAN", "program": "dft", "known_error": "In our tests on 74 crystals, 83 quadrupole couplings of various elements lay typically 10% from the measured ones, and within 25% four times in five, though small ones can be far off."}, "notes": ["The gradients are for atoms at rest. Vzz is the tensor's principal value of largest size. A coupling is the size of eQVzz/h, for the isotope's tabulated quadrupole moment Q (Stone, IAEA, INDC(NDS)-0833, 2021)."], "caution": "Some of these results are doubtful; see the notes after them.", "structure": {"cell": {"a": 6.653, "c": 3.83}, "sites": [["Sc", "3f", 0.418, 0, 0], ["Rh", "3g", 0.7536, 0, 0.5], ["Ge", "1a", 0, 0, 0], ["As", "2d", "1/3", "2/3", 0.5]], "relaxed_in": "r²SCAN", "starting_structure": "a calculated one from the Open Quantum Materials Database"}, "values": {"sites": {"Sc": {"Vzz_1e21_V_per_m2": -1.09, "asymmetry": 0.12, "isotope": "45Sc", "quadrupole_coupling_size_MHz": 5.8, "highest_NQR_line_MHz": 1.24}, "Rh": {"Vzz_1e21_V_per_m2": 0.91, "asymmetry": 0.26}, "Ge": {"Vzz_1e21_V_per_m2": -5.01, "asymmetry": 0.0, "isotope": "73Ge", "quadrupole_coupling_size_MHz": 23.8, "highest_NQR_line_MHz": 3.96}, "As": {"Vzz_1e21_V_per_m2": -9.44, "asymmetry": 0.0, "Vzz_axis": "along c", "isotope": "75As", "quadrupole_coupling_size_MHz": 71.0, "highest_NQR_line_MHz": 35.5}}}, "ground_state": {"method": "r²SCAN", "program": "dft", "energy_above_hull_meV_per_atom": 0, "magnetic_order": "none"}, "notes_on_the_results": {"notes": ["By Löwdin's projections, As's p orbital along the axis of Vzz holds 1.39 electrons, and the two across it 1.28 each on average. These counts move charge from anions to cations, so they compare only between sites with like neighbours, and to about 0.03 electron. In our tests an imbalance of under 0.2 electron followed the gradient poorly.", "At Sc, Rh and Ge, a coarser mesh of k-points may change the gradient by up to a quarter, or by 0.04 × 10²¹ V/m² where it is small."]}, "run_times": {"this_property": ["r²SCAN single point with electric field gradients (9 atoms, 3,087 k-points): 20 s on 16 vCPUs (AMD EPYC).", "r²SCAN single point with electric field gradients (9 atoms, 1,700 k-points): 40 s on 4 vCPUs (AMD EPYC).", "r²SCAN single point (9 atoms, 832 k-points): 29 s on 4 vCPUs (AMD EPYC).", "Together these used 9.9 vCPU-minutes."]}}